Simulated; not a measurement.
{"property": "core-level binding energies and their shifts (XPS)", "surface": "bare Mo(110)", "species": "TaF5 (tantalum pentafluoride), adsorbed whole. Its Ta is bonded to 1 Mo of the surface; 3 of its F are each bonded to 1 Mo of the surface; 1 of its F is bonded to 2 Mo of the surface.", "structure_from": "r²SCAN+rVV10 in our DFT code relaxed it, after a search with a learned potential. It's the lowest structure found in which the adsorbate stays whole, and its reactions, which may lead lower, weren't searched for. In that functional it lies at -2.21 eV from the clean slab and the free adsorbate.", "series": ["Core levels after adsorption of compounds of Ta on bare Mo(110), changing the ligands", "Core levels after adsorption of TaF5 on the close-packed faces of bare metals, changing the metal", "Core levels after adsorption of TaF5 on the metals, nitrides and oxides that meet in selective deposition, changing the surface"], "slab": "The slab was cut from the bulk crystal, with 4 atomic layers. The lowest 2 are held at the bulk's places. Here its cell has 64 Mo, Ta and 5 F in all, on 1.12 nm², which makes 0.89 of the added species per nm².", "definition": "A binding energy is the energy that takes one electron out of that atom's core shell, with the other electrons relaxed and the nuclei held, as in the main line of an X-ray photoelectron spectrum (XPS). It counts from the Fermi level. For a shift from a gas, the clean face's work function is added. A shift is this line less the other, so that a positive one is a higher binding energy. Its initial-state part is the change in the depth of the shell's Kohn–Sham level without a hole, and its final-state part is the rest, which is negative where the hole is better screened. Satellites, multiplets and vibrations are left out.", "method": "Plane-wave PAW DFT in VASP 6.6.1, in r²SCAN, RPBE and PBEsol, all on that one structure, with a cutoff of 450 eV, real-space projectors, Gaussian smearing of 0.15 eV, a Γ-centred 3×3 mesh, and the Coulomb kernel cut off across the vacuum. The PAW files are Mo_sv, Ta_pv and F. Each energy is the difference of two self-consistent total energies, with and without the hole (ΔSCF). The hole is spherical and has no spin, and the rest of the core is frozen. The runs have no spin. The electron goes to the Fermi level. Our own classical correction, for a charge and its mirror image with the calculated dipole, takes out the repulsion of the hole's periodic images. Charges are Bader's, from critic2, and count the hole's own. They're only a rough guide to a shift, since a hole makes its atom's basin swell, and the border between two atoms of one element moves easily. So a species' gain of Bader electrons overstates what the hole draws from the slab, most of all where its atom is bonded to the surface. A bond here is a distance within about 0.4 Å of the sum of two covalent radii.", "scale": "The calculation gives only differences, so each functional is made to match one measured line of each element, which no shift depends on: Ta 4f7/2 at 21.6 eV from the Fermi level in tantalum (as given by the X-Ray Data Booklet); F 1s at 694.31 eV in HF gas (as given by Beach, 1985); Mo 3d5/2 at 227.9 eV from the Fermi level in molybdenum (as given by the X-Ray Data Booklet).", "known_errors": "Our lab check was on faces of metals, clean and with atoms or small molecules. r²SCAN missed 19 measured shifts of the substrate's own top atoms by 0.07 eV on average, or 20% of their mean size (RPBE by 0.06 eV and PBEsol by 0.06 eV), and by 0.1 at most, and had the right sign in 15 of the 15 of 0.2 eV or more. It missed 34 binding energies by 0.20 eV on average, or 0.05% (RPBE by 0.26 eV and PBEsol by 0.27 eV), and by 0.7 at most. In a change of those from one species or surface to another it missed by 0.29 eV, or 23% of the changes' mean size. That met our own marks. It had no case like this one, with such a species on this sort of substrate, so these values' errors may be larger. A transition metal's own line in a compound is less sure: r²SCAN missed 6 measured shifts of Ti, Cr, Fe and Co between gases by 0.45 eV on average, or 18% (HSE06 by 0.30 eV). The scale of Ta is set in a metallic crystal, and carries over to other materials less well. On such scales r²SCAN's binding energies of gases were off from measurements by -0.1 to +0.1 eV for Sn, -1.2 to -0.3 eV for Ti, -1.1 to -0.3 eV for Cr, +0.3 to +0.4 eV for Fe and +0.2 to +0.9 eV for Co (at most 0.3%), and no other element was tested. A distance between such a line and another element's has that error too, and shifts between like compounds should be surer. On the molecules by which we chose the PAW files, r²SCAN's shifts differed on average from those of all-electron PySCF, whose whole core relaxes, by 0.19 eV for Ta (6%; 3 molecules; 0.07 eV in the final-state part alone), 0.03 eV for F (3%; 8 molecules; 0.01 eV in the final-state part alone) and 0.17 eV for Mo (3%; 4 molecules; 0.04 eV in the final-state part alone). In tests on Al, Cu or Ru, a line moved by 0.02 eV on average and 0.07 at most with the holes twice as far apart, at the same coverage (6 holes, in PBEsol); by 0.01 eV on average and 0.02 at most with a finer k-mesh (6 holes, in PBEsol); by 0.04 eV on average and 0.14 at most with a cutoff of 600 eV and exact projectors (6 holes, in r²SCAN). At the top of a tall species the holes' distance moved one by 0.11 eV. No thicker slab of a metal was tested. No shift of a surface species from a free molecule was checked against measurements, and such a one also has the error of the face's vacuum level. The lines are for this coverage, and include the field of the species in the other cells. In three PBEsol tests outside metals, a quarter of the coverage moved a line by 0.14 to 0.37 eV, or 14 to 27% of the species' change to the vacuum level. A line also depends on its structure: bonds 0.02 Å shorter moved one molecule's Hf 4f by 0.22 eV.", "doubts_on_the_structure": ["It counts as whole, but has 1 Ta–F bond stretched by over 18%, and so has gone part of the way to a reaction."], "substrate": {"about": "Its own lines are of a hole in a supercell of 64 atoms of the bulk crystal, at the slab's calculated lattice. The scales' crystals have lattices of their own, so even a pure metal's line can differ a little from the one that sets its scale.", "binding_energy_eV": {"Mo 3d5/2": {"r²SCAN": 227.9, "RPBE": 227.9, "PBEsol": 227.9}}, "clean_face's_work_function_eV": {"r²SCAN": 4.63, "RPBE": 4.45, "PBEsol": 4.74}, "work_function_with_the_species_in_r²SCAN_eV": 4.93}, "lines": [{"line": "Ta 4f7/2", "atom": "Ta1", "which_is": "Ta in TaF5, bonded to 5 F, and to Mo of the surface", "atoms_like_it_with_itself": 1, "bond_lengths_ang": {"F": [1.87, 1.98, 1.98, 2.0, 2.26], "surface Mo": [2.58]}, "height_over_the_clean_face's_outermost_heavy_atom_ang": 2.3, "binding_energy_eV": {"r²SCAN": 24.85, "RPBE": 24.65, "PBEsol": 24.58}, "shifts": [{"from": "free TaF5's Ta bonded to 5 F", "eV": {"r²SCAN": -6.5, "RPBE": -6.24, "PBEsol": -6.01}, "initial-state_part_in_r²SCAN_eV": -1.97, "final-state_part_in_r²SCAN_eV": -4.53}], "in_r²SCAN": {"bader_charge_without_and_with_the_hole_e": [2.23, 1.79], "species'_gain_of_bader_electrons_with_the_hole": 1.26, "correction_for_the_hole's_images_already_included_eV": 0.0}}, {"line": "F 1s", "atom": "F2", "which_is": "F in TaF5, bonded to Ta, and to 2 Mo of the surface", "atoms_like_it_with_itself": 1, "bond_lengths_ang": {"Ta": [2.26], "surface Mo": [2.24, 2.24]}, "height_over_the_clean_face's_outermost_heavy_atom_ang": 1.8, "binding_energy_eV": {"r²SCAN": 684.45, "RPBE": 684.39, "PBEsol": 684.52}, "shifts": [{"from": "free TaF5's F bonded to Ta (the mean of 5 such atoms, at 693.10 eV in r²SCAN, which lie from 692.56 to 693.46)", "eV": {"r²SCAN": -4.02, "RPBE": -4.04, "PBEsol": -3.82}, "initial-state_part_in_r²SCAN_eV": -0.54, "final-state_part_in_r²SCAN_eV": -3.48}], "in_r²SCAN": {"bader_charge_without_and_with_the_hole_e": [-0.75, -0.08], "species'_gain_of_bader_electrons_with_the_hole": 0.52, "correction_for_the_hole's_images_already_included_eV": 0.0}}, {"line": "F 1s", "atom": "F3", "which_is": "F in TaF5, bonded to Ta, and to Mo of the surface", "atoms_like_it_with_itself": 3, "bond_lengths_ang": {"Ta": [1.98], "surface Mo": [2.25]}, "height_over_the_clean_face's_outermost_heavy_atom_ang": 2.3, "binding_energy_eV": {"r²SCAN": 684.95, "RPBE": 684.89, "PBEsol": 684.98}, "shifts": [{"from": "free TaF5's F bonded to Ta (the mean of 5 such atoms, at 693.10 eV in r²SCAN, which lie from 692.56 to 693.46)", "eV": {"r²SCAN": -3.51, "RPBE": -3.54, "PBEsol": -3.36}, "initial-state_part_in_r²SCAN_eV": -0.5, "final-state_part_in_r²SCAN_eV": -3.01}], "in_r²SCAN": {"bader_charge_without_and_with_the_hole_e": [-0.71, -0.04], "species'_gain_of_bader_electrons_with_the_hole": 0.63, "range_of_the_like_atoms'_initial-state_shifts_from_this_one_eV": [-0.11, 0.2], "correction_for_the_hole's_images_already_included_eV": -0.01}}, {"line": "F 1s", "atom": "F4", "which_is": "F in TaF5, bonded to Ta", "atoms_like_it_with_itself": 1, "bond_lengths_ang": {"Ta": [1.87]}, "height_over_the_clean_face's_outermost_heavy_atom_ang": 3.7, "binding_energy_eV": {"r²SCAN": 684.62, "RPBE": 684.63, "PBEsol": 684.65}, "shifts": [{"from": "free TaF5's F bonded to Ta (the mean of 5 such atoms, at 693.10 eV in r²SCAN, which lie from 692.56 to 693.46)", "eV": {"r²SCAN": -3.84, "RPBE": -3.8, "PBEsol": -3.69}, "initial-state_part_in_r²SCAN_eV": -1.18, "final-state_part_in_r²SCAN_eV": -2.66}], "in_r²SCAN": {"bader_charge_without_and_with_the_hole_e": [-0.64, 0.02], "species'_gain_of_bader_electrons_with_the_hole": 0.81, "correction_for_the_hole's_images_already_included_eV": -0.07}}, {"line": "Mo 3d5/2", "atom": "Mo5", "which_is": "surface Mo bonded to 10 Mo, and to F and Ta of the species", "atoms_like_it_with_itself": 1, "bond_lengths_ang": {"Mo": "2.66 to 3.27", "species F": [2.24], "species Ta": [2.58]}, "height_over_the_clean_face's_outermost_heavy_atom_ang": 0.0, "binding_energy_eV": {"r²SCAN": 227.64, "RPBE": 227.64, "PBEsol": 227.64}, "shifts": [{"from": "the substrate's own line", "eV": {"r²SCAN": -0.26, "RPBE": -0.26, "PBEsol": -0.26}, "initial-state_part_in_r²SCAN_eV": -0.25, "final-state_part_in_r²SCAN_eV": -0.01}], "in_r²SCAN": {"bader_charge_without_and_with_the_hole_e": [0.03, -0.43], "correction_for_the_hole's_images_already_included_eV": 0.0}}, {"line": "Mo 3d5/2", "atom": "Mo6", "which_is": "surface Mo bonded to 10 Mo, and to F of the species", "atoms_like_it_with_itself": 4, "bond_lengths_ang": {"Mo": "2.67 to 3.18", "species F": [2.24]}, "height_over_the_clean_face's_outermost_heavy_atom_ang": 0.1, "binding_energy_eV": {"r²SCAN": 227.84, "RPBE": 227.82, "PBEsol": 227.83}, "shifts": [{"from": "the substrate's own line", "eV": {"r²SCAN": -0.06, "RPBE": -0.08, "PBEsol": -0.07}, "initial-state_part_in_r²SCAN_eV": 0.09, "final-state_part_in_r²SCAN_eV": -0.15}], "in_r²SCAN": {"bader_charge_without_and_with_the_hole_e": [0.16, -0.25], "range_of_the_like_atoms'_initial-state_shifts_from_this_one_eV": [-0.04, 0.16], "correction_for_the_hole's_images_already_included_eV": 0.0}}], "agreement_of_the_functionals": {"shifts_whose_sign_they_agree_on": 5, "shifts_whose_sign_they_disagree_on": 0, "other_shifts_within_0.1_eV_of_zero_in_one_or_more": 1, "their_mean_span": "0.18 eV, or 6% of the shifts' mean size"}, "clean_face's_top_atoms'_binding_energies_in_r²SCAN_eV": ["Mo bonded to 10 Mo, 0.0 Å deep: 227.71", "Mo bonded to 14 Mo, 2.1 Å deep: 228.03"], "structure": {"about": "In Å, with z along the outward normal. The atoms with lines are numbered, and the rest of the species and the slab's nearest atoms follow.", "cell_ang": [[10.891, 0.0, 0.0], [-3.63, 10.268, 0.0], [0.0, 0.0, 21.0]], "atoms": ["Ta1 0.00 0.00 0.00", "F2 -1.98 -0.98 -0.47", "F3 -1.37 1.43 0.03", "F4 -0.31 -1.13 1.46", "Mo5 -0.67 -0.99 -2.28", "Mo6 -3.40 -0.86 -2.20", "F 1.87 -0.72 0.05", "F 1.10 1.65 -0.05", "Mo 1.19 1.69 -2.24", "Mo 2.06 -0.93 -2.14", "Mo -1.59 1.71 -2.20", "Mo -1.60 -2.22 -4.44", "Mo -2.48 0.36 -4.38", "Mo -6.07 -0.91 -2.27", "Mo -4.28 1.67 -2.28", "Mo 0.26 0.38 -4.40", "Mo 0.26 -3.52 -2.26", "Mo -4.31 -2.19 -4.40", "Mo -2.48 -3.51 -2.33", "Mo 1.14 -2.19 -4.40", "Mo -5.19 0.36 -4.40", "Mo -5.20 -3.46 -2.27", "Mo 0.25 4.26 -2.29", "Mo -6.99 1.66 -2.28"]}, "run_times": ["the ground state of a slab in VASP, in PBEsol and then RPBE and then r²SCAN (70 atoms): 2,427 s on 16 vCPUs (AMD EPYC).", "a core hole of a slab in VASP, in PBEsol and then RPBE and then r²SCAN, 6 runs (70 atoms): 1,877 to 3,532 s each on 16 vCPUs (AMD EPYC, Intel Xeon)."]}